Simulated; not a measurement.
{"formula": "NaZn(CO3)(OH)", "space_group": "Pc", "property": "orbital make-up of the electronic states", "method": {"name": "r²SCAN, with Löwdin's projections of the states", "program": "our DFT code", "known_error": "In our tests on 61 crystals, our DFT code and VASP agreed within 0.05 eV on a centre and 1 point on a share nine times in ten, but another choice of orbitals often changes a share by 10 to 60% of itself, and typically moves a centre by 0.1 eV, or by 0.3 for an early metal's d and 0.7 for a metal's p."}, "notes": ["Our DFT code projects the states on free atoms' orbitals, made orthogonal by Löwdin's method, and our own script averages over energy, so counts and shares are approximate.", "A shell's centre is the mean energy of the middle 80% of its filled states, over all its element's atoms, and its marks are the means around their 10% and 90% points. Its count includes its share of the bonds, so a formally empty shell has one too.", "What a shell has below the lowest energy that is counted, as in the 2s bands of N, O and F, is left out, so its count can be short.", "In our tests against measurement (in arXiv:1505.05245 and arXiv:2007.11150), r²SCAN put the d states of Zn and Cd 1.6 to 3.2 eV too high.", "Energies are from the valence-band top, and states are counted down to −12 eV, or −17 for Zn 3d. A shell may have gaps between its marks, so its centre is a mean and needn't be a level. Weight in a distant band can pull a mark far out, and the centre too.", "The shares of the highest filled and the lowest empty state are means over any states that are degenerate with them. Those within 0.3 eV can differ, since a flatter band nearby can outweigh that state.", "The remaining notes are on the crystal's structure and ground state.", "The gap in r²SCAN is typically 20 to 30% too narrow, by our tests."], "caution": "Some of these results are doubtful; see the notes after them.", "structure": {"cell": {"a": 3.36, "b": 5.452, "c": 9.245, "beta": 98.29}, "sites": [["Na", "2a", 0, 0.1647, 0], ["Zn", "2a", 0.4215, 0.3421, 0.3855], ["H", "2a", 0.8173, 0.0871, 0.2593], ["C", "2a", 0.4619, 0.2862, 0.6756], ["O", "2a", 0.3901, 0.4725, 0.5891], ["O", "2a", 0.4553, 0.313, 0.8143], ["O", "2a", 0.5397, 0.0774, 0.6235], ["O", "2a", 0.907, 0.1859, 0.3466]], "relaxed_in": "r²SCAN", "starting_structure": "a calculated one from the Open Quantum Materials Database"}, "values": {"filled_shells": {"Zn 3d": {"electrons_per_atom": 9.9, "centre_eV": -4.24, "lower_mark_eV": -5.8, "upper_mark_eV": -2.1}, "H 1s": {"electrons_per_atom": 0.3, "centre_eV": -6.45, "lower_mark_eV": -7.6, "upper_mark_eV": -3.3}, "C 2p": {"electrons_per_atom": 1.4, "centre_eV": -6.11, "lower_mark_eV": -7.0, "upper_mark_eV": -4.8}, "O 2p": {"electrons_per_atom": 5.0, "centre_eV": -3.34, "lower_mark_eV": -7.3, "upper_mark_eV": -0.8}}, "shares_within_0.3_eV_of_the_valence_band_top_percent": {"O 2p": 90, "Zn 3d": 9, "the rest": 1}, "shares_within_0.3_eV_of_the_conduction_band_bottom_percent": {"O 2p": 4, "H 1s": 4, "the rest": 91}, "shares_of_the_highest_filled_state_percent": {"O 2p": 87, "Zn 3d": 12, "the rest": 1}, "shares_of_the_lowest_empty_state_percent": {"H 1s": 4, "O 2p": 2, "the rest": 94}}, "ground_state": {"method": "r²SCAN", "program": "our DFT code", "energy_above_hull_meV_per_atom": 0, "magnetic_order": "none"}, "notes_on_the_results": {"notes": ["The rest of the states lies in shells that aren't named, such as most elements' outer s, or in no orbital, as between the atoms. At the conduction-band bottom it is so large that the named shells are a poor description. Most metals' empty p shells aren't projected on, so their neighbours' counts and shares take in part of that weight."]}, "run_times": {"this_property": ["Our DFT code, r²SCAN single point with density of states (16 atoms, 120 k-points, 1,020-point k-mesh for the density of states): 30 s on 16 vCPUs (AMD EPYC)."]}}